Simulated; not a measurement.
{"formula": "CrNi6Rh", "space_group": "P-6m2", "property": "magnetocrystalline anisotropy and orbital moments", "method": {"name": "r²SCAN with spin–orbit coupling, in the projected form, by second variation, summed by tetrahedra, without the spins' canting", "program": "dft", "known_error": "On 20 ferromagnetic metals in our tests, given their measured structures and orders, it had the measured easy direction for 16 and the anisotropy constant within a factor of two for 10, but another order can reverse its sign. r²SCAN has no unique form for spins that can tilt. On 60 random magnets with small cells, in the DFT code but with smearing, older PAW data and coarser k-meshes, the spin–orbit part in its multicollinear form, which we trust less, differed from the projected form's by a median of 21%, and had the other sign for 6."}, "notes": ["The anisotropy field is 2K/M, the magnetic hardness is √(K/μ₀M²), and the bound on the energy product is for a coercivity as large as that field.", "The anisotropy is for 0 K, and includes the dipolar energy. We haven't tested the orbital moments against measurements.", "An element's sites are numbered as they come in the structure.", "The remaining notes are on the crystal's structure and ground state.", "r²SCAN puts the magnetic metals Cr, Fe and Co too low in energy beside many of their compounds, so one that has been made can seem unstable, most of all where that element is among its competing phases.", "r²SCAN can give a metal moments that are too large, or that the real one lacks, and can choose the wrong order."], "caution": "The crystal's structure or ground state is in some doubt; see the notes after the results.", "structure": {"cell": {"a": 5.063, "c": 4.107}, "sites": [["Cr", "1a", 0, 0, 0], ["Ni", "3j", 0.502, 0.498, 0], ["Ni", "3k", 0.8278, 0.1722, 0.5], ["Rh", "1d", "1/3", "2/3", 0.5]], "relaxed_in": "r²SCAN", "starting_structure": "a calculated one from the Alexandria database"}, "values": {"anisotropy_constant_MJ_per_m3": 0.21, "anisotropy_energy_meV_per_magnetic_atom": 0.017, "easy_axis": "c", "direction_is_clear_of_the_k_point_error": true, "anisotropy_field_T": 0.48, "magnetic_hardness_parameter": 0.47, "bound_on_the_energy_product_kJ_per_m3": 236, "spin_magnetisation_T": 1.1, "orbital_moments_μB": {"spins along c": {"Cr": -0.002, "Ni1": 0.046, "Ni2": 0.046, "Rh": 0.069}, "spins along a": {"Cr": -0.003, "Ni1": 0.046, "Ni2": 0.046, "Rh": 0.073}}}, "ground_state": {"method": "r²SCAN", "program": "dft", "energy_above_hull_meV_per_atom": 73, "magnetic_order": "ferromagnetic"}, "notes_on_the_results": {"notes": ["Spin–orbit coupling is added to the collinear state by second variation. In r²SCAN the spin moments within atomic spheres are Cr 2.85, Ni1 0.85, Ni2 0.81, Rh 1.01 μB. The magnetic atoms are taken to be those of Cr, Ni1 and Ni2.", "The easy axis is c. Spins at right angles to it, along a, cost 0.0170 meV per magnetic atom more, so K = 0.209 MJ/m³, to within about 0.075 from the k-points and how they are summed.", "In meV per magnetic atom, the energy along a less that along c is made of +0.0295 from spin–orbit coupling in second variation with smearing, −0.0123 from removing the smearing and −0.0002 from the dipolar fields between the atoms (without a sample's shape). Half the change in each element's spin–orbit energy is Cr +0.0061, Ni +0.0271, Rh −0.0035. That splits what two elements cause together equally between them, and would add up to the first part if second order were exact.", "Orbital moments are means over a site's atoms, projected on orthogonalised (Löwdin) atomic orbitals, in second variation, and positive where parallel to the atom's spin.", "The dipolar part is summed over the spin density of the run without spin–orbit coupling. It leaves out each atom's field on itself, taking an atom to be all the points that lie nearest to it.", "In its projected form, r²SCAN sees the spin density only along the direction that is being tested, so a tilt of the spins away from that direction has no exchange field. Symmetry lets the spins cant when they lie along some of these directions. The projected form leaves out the energy of that canting, which can exceed the whole anisotropy, and reverse its sign.", "The finest k-mesh has 15,552 points. The directions' energies are summed on it by tetrahedra, which have no smearing but converge more slowly with the k-mesh. The density, the spin and orbital moments and the elements' shares have a Gaussian smearing of 0.1 eV. The PAW data and the cutoff, of 528 eV, are the defaults of the DFT code.", "The remaining notes are on the crystal's structure and ground state.", "The ground state leaves out spin–orbit coupling, which is strong on Rh, and can change or remove the moments, and with them the order and any gap."]}, "run_times": {"this_property": ["r²SCAN single point (8 atoms, 576 k-points, spin-polarised): 66 s on 4 vCPUs (Intel Xeon).", "NumPy and SciPy, dipolar sum over the spin density: 8 s on 4 vCPUs (Intel Xeon).", "r²SCAN single point with force-theorem magnetic anisotropy, continued from the converged state, 2 runs (8 atoms, 576 k-points, spin-polarised): 9.8 min (4,608-point k-mesh for the non-self-consistent bands) and 25 min (15,552-point k-mesh for the non-self-consistent bands) on 4 vCPUs (Intel Xeon).", "Together these used 2.4 vCPU-hours."]}}